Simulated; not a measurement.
{"formula": "CaP2O6", "space_group": "Cc", "property": "point defect", "of": {"defect": "F on O's site", "site": ["O", "4a", 0.1565, 0.2236, 0.6451]}, "method": {"name": "r²SCAN supercell at one k-point, searched from several starting structures in PBEsol, corrected for its size, and set against HSE06's band edges", "program": "VASP 6.6.1, with our DFT code for the band edges and the permittivity, and pydefect 0.10.1 for the correction"}, "notes": ["Charges from +1 to −1 were calculated, in a supercell of 144 atoms whose images lie 13.5 Å apart. There, at one mean-value k-point, away from Γ, VASP relaxed 13 defect structures with PBEsol, and then, with r²SCAN, the best at each charge that the defect held. A relaxation stops, often at its first step in the second functional, once it is predicted to gain under 4 meV more in the first or 8 meV in the second, and that gain is counted. One that runs out of steps may have up to 50 meV left. The size correction (after Kumagai and Oba) uses a static permittivity of 5.8 to 13.6 by axis. Of three sites it is on the one that is lowest at a charge of +1, by 0.09 and 1.20 eV in PBEsol. Its other charges were started only there, and on another site its levels may differ. Of the 24 sites that O has, only three were calculated.", "The remaining notes are on the crystal's structure and ground state.", "A real form can lie above another if it is made at high pressure or temperature. DFT can also misrank two forms, as r²SCAN puts rutile above anatase, and hcp Co above bcc.", "The gap in r²SCAN is typically 20 to 30% too narrow, by our tests."], "caution": "Some of these results are doubtful; see the notes after them.", "structure": {"cell": {"a": 13.694, "b": 20.015, "c": 6.757, "beta": 94.62}, "sites": [["Ca", "4a", 0, 0.0526, 0], ["Ca", "4a", -0.0005, 0.432, 0.508], ["Ca", "4a", 0.2429, 0.3096, 0.5157], ["Ca", "4a", 0.2569, 0.1919, 0.9923], ["P", "4a", 0.0733, 0.2939, 0.1738], ["P", "4a", 0.0854, 0.1681, 0.6642], ["P", "4a", 0.1696, 0.0703, 0.3736], ["P", "4a", 0.1854, 0.4452, 0.8353], ["P", "4a", 0.3173, 0.445, 0.1964], ["P", "4a", 0.3497, 0.0674, 0.6288], ["P", "4a", 0.4196, 0.1774, 0.3646], ["P", "4a", 0.4368, 0.3131, 0.8367], ["O", "4a", 0.0163, 0.2299, 0.2362], ["O", "4a", 0.0295, 0.3059, 0.951], ["O", "4a", 0.0558, 0.3516, 0.3047], ["O", "4a", 0.0768, 0.146, 0.873], ["O", "4a", 0.1029, 0.0159, 0.2922], ["O", "4a", 0.109, 0.4895, 0.9065], ["O", "4a", 0.1126, 0.1048, 0.5414], ["O", "4a", 0.1565, 0.2236, 0.6451], ["O", "4a", 0.1522, 0.3902, 0.6963], ["O", "4a", 0.1785, 0.2745, 0.1696], ["O", "4a", 0.2069, 0.1196, 0.2351], ["O", "4a", 0.2505, 0.4124, 0.0183], ["O", "4a", 0.2586, 0.0347, 0.502], ["O", "4a", 0.2658, 0.4856, 0.7288], ["O", "4a", 0.3183, 0.1124, 0.7867], ["O", "4a", 0.3172, 0.4007, 0.3732], ["O", "4a", 0.3396, 0.2787, 0.8297], ["O", "4a", 0.3515, 0.2301, 0.4209], ["O", "4a", 0.4037, 0.1073, 0.4674], ["O", "4a", 0.4174, 0.0121, 0.6981], ["O", "4a", 0.4175, 0.4629, 0.1406], ["O", "4a", 0.4217, 0.1623, 0.1483], ["O", "4a", 0.4393, 0.3802, 0.745], ["O", "4a", 0.4789, 0.3134, 0.0656]], "relaxed_in": "r²SCAN", "starting_structure": "a measured one from the Crystallography Open Database"}, "values": {"host_band_gap_eV": 7.69, "stable_charges": [1, -1], "transition_levels": [{"charges": "+1/-1", "above_valence_band_eV": 4.44, "below_conduction_band_eV": 3.26}], "formation_energy_with_fermi_level_at_valence_band_top_eV": {"+1": -2.69, "0": 2.41, "-1": 6.18}, "formation_energy_with_fermi_level_in_mid_gap_eV": 1.16, "growth_for_these_energies": {"favours_the_defect": "most", "chemical_potentials_from_elements_at_0_K_eV": {"F": -3.52, "O": -3.08}, "in_equilibrium_with": ["elemental P", "solid Ca₄P₆O₁₉ from the Materials Project", "solid Ca₂P₆O₁₇ from the Materials Project", "solid CaP₂O₄F₄ from our own calculations"]}}, "ground_state": {"method": "r²SCAN", "program": "our DFT code", "energy_above_hull_meV_per_atom": 18, "magnetic_order": "none"}, "notes_on_the_results": {"notes": ["Aligned by the mean electrostatic potential, HSE06's valence-band top lies 0.84 eV below r²SCAN's, and its conduction-band bottom 0.35 eV above r²SCAN's, whose gap is 6.50 eV with the supercell's settings. Unless it is said below, a deep level stays put while those edges move, so its depth changes by that edge's shift.", "The level (+1/−1) takes more than one electron at once (negative U), and there the charge 0 lies 0.67 eV higher.", "At a charge of +1, it has 1 P at 1.57 Å, where O had 1 P at 1.49 Å and 1 Ca at 2.30 Å (of which 1 Ca is now 2.51 Å away). At a charge of −1, it has 2 Ca at 2.11 to 2.19 Å, where O had 1 P at 1.49 Å and 1 Ca at 2.30 Å (of which 1 P is now 3.03 Å away), and lies 0.5 Å off the site, and one P atom has moved 1.2 Å away from the defect's site.", "These energies put the crystal 2 meV per atom above its competing phases of other formulas, which is within the functional's error, so it is taken as level with them, which narrows the chemical potentials' range or fixes them.", "F₂ and O₂ are taken as no richer than at 1000 K and 1 bar, and all else is at 0 K. With the Fermi level less than 2.69 eV above the valence-band top, or less than 1.51 eV below the conduction-band bottom, its energy is below zero, so it would form until it had pushed the Fermi level back.", "Only the nearest neighbours are listed, so longer bonds may be left out. HSE06 often makes so wide a gap too narrow, by a few tenths of an eV or, in the widest, by over 2 eV, so levels may lie further from one edge or both than is given, and one just inside the true gap may be missed. The edges' error also passes into the formation energies of charged states, and of those with a shallow or localised carrier.", "The remaining notes are on the crystal's structure and ground state.", "The crystal lies 18 meV per atom above another structure of this formula, a measured one (COD 4000621) in space group Cc too but with its atoms arranged differently."], "on_the_method": {"known_error": "Twenty donors' levels were 0.15 eV from measured ones on average, but the seven deeper than 0.1 eV were 0.4 off and the worst 1.4; formation energies were 0.5 eV off for Schottky and Frenkel pairs, nearly all in halides, and a like calculation of neutral oxygen vacancies was 0.8 eV off."}}, "run_times": {"this_property": ["Our DFT code, r²SCAN single point (72 atoms, 12 k-points): 14 s on 16 vCPUs (AMD EPYC).", "Our DFT code, HSE06 single point with band energies (72 atoms, 6 k-points, bands at 1 k-point): 6.5 min on 32 vCPUs (AMD EPYC).", "Our DFT code, r²SCAN single point with band energies (72 atoms, 24 k-points, bands at 4 k-points): 42 s on 16 vCPUs (AMD EPYC).", "Our DFT code, r²SCAN DFPT Γ-point phonons, permittivity and Born charges with their ground state (72 atoms, 12 k-points, further k-points of its own for the field's response): 9.6 min on 16 vCPUs (AMD EPYC).", "pydefect, finite-size charge corrections, 12 runs: 2 to 3 s each on 4 vCPUs, summing to 26 s.", "Its runs, timed or not, include those on the perfect crystal, and any on an element, but not those behind its hull of competing phases."]}}